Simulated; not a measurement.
{"formula": "Ti2Co3Ga", "space_group": "P-3m1", "property": "electric field gradients and quadrupole couplings", "method": {"name": "r²SCAN", "program": "dft", "known_error": "In our tests on 74 crystals, none a known magnet or with a U, 83 quadrupole couplings lay typically 10% from the measured ones, but small ones can be far off, and in four salts with nearly degenerate d orbitals Fe's Mössbauer splittings were mostly 1.6 to 3 times too large."}, "notes": ["The gradients are for atoms at rest. Vzz is the tensor's principal value of largest size. A coupling is the size of eQVzz/h, for the isotope's tabulated quadrupole moment Q (Stone, IAEA, INDC(NDS)-0833, 2021). A site's number counts its element's sites in the structure's order.", "The gradients are those of the magnetic state, whose order, uneven filling of the orbitals or slight distortion can give a site a gradient or an asymmetry that the structure's symmetry forbids. Where it makes a site's atoms differ, the largest is given. An NQR line leaves out the hyperfine field of that order, which would split it.", "The remaining notes are on the crystal's structure and ground state.", "r²SCAN puts the magnetic metals Cr, Fe and Co too low in energy beside many of their compounds, so one that has been made can seem unstable, most of all where that element is among its competing phases.", "r²SCAN can give a metal moments that are too large, or that the real one lacks, and can choose the wrong order."], "values": {"sites": {"Ti1": {"Vzz_1e21_V_per_m2": -0.63, "asymmetry": 0.0, "isotope": "49Ti", "quadrupole_coupling_size_MHz": 3.76, "highest_NQR_line_MHz": 0.805}, "Ti2": {"Vzz_1e21_V_per_m2": 1.23, "asymmetry": 0.0, "isotope": "49Ti", "quadrupole_coupling_size_MHz": 7.36, "highest_NQR_line_MHz": 1.58}, "Ti3": {"Vzz_1e21_V_per_m2": -0.64, "asymmetry": 0.0, "isotope": "49Ti", "quadrupole_coupling_size_MHz": 3.8, "highest_NQR_line_MHz": 0.815}, "Co1": {"Vzz_1e21_V_per_m2": 0.79, "asymmetry": 0.0, "isotope": "59Co", "quadrupole_coupling_size_MHz": 8.04, "highest_NQR_line_MHz": 1.72}, "Co2": {"Vzz_1e21_V_per_m2": 0.52, "asymmetry": 0.0, "isotope": "59Co", "quadrupole_coupling_size_MHz": 5.24, "highest_NQR_line_MHz": 1.12}, "Co3": {"Vzz_1e21_V_per_m2": -0.99, "asymmetry": 0.0, "isotope": "59Co", "quadrupole_coupling_size_MHz": 10.0, "highest_NQR_line_MHz": 2.15}, "Ga": {"Vzz_1e21_V_per_m2": 0.53, "asymmetry": 0.0, "Vzz_axis": "along c (towards a neighbouring Co)", "isotope": "69Ga", "quadrupole_coupling_size_MHz": 2.21, "highest_NQR_line_MHz": 1.11}}}, "structure": {"cell": {"a": 4.135, "c": 10.197}, "sites": [["Ti", "1a", 0, 0, 0], ["Ti", "1b", 0, 0, 0.5], ["Ti", "2d", "1/3", "2/3", 0.1771], ["Co", "2c", 0, 0, 0.248], ["Co", "2d", "1/3", "2/3", 0.4185], ["Co", "2d", "1/3", "2/3", 0.9188], ["Ga", "2d", "1/3", "2/3", 0.6641]], "relaxed_in": "r²SCAN", "starting_structure": "a calculated one from the Alexandria database"}, "ground_state": {"method": "r²SCAN", "program": "dft", "energy_above_hull_meV_per_atom": 8, "magnetic_order": "ferromagnetic"}, "notes_on_the_results": {"notes": ["By Löwdin's projections, Ga's p orbital along the axis of Vzz holds 0.98 electrons, and the two across it 0.98 each on average. These counts move charge from anions to cations, so they compare only between sites with like neighbours, and to about 0.03 electron. In our tests an imbalance of under 0.2 electron followed the gradient poorly.", "At Ti1, Ti2, Ti3, Co1, Co2 and Co3, a coarser mesh of k-points may change the gradient by up to a quarter, or by 0.04 × 10²¹ V/m² where it is small."]}, "run_times": {"this_property": ["r²SCAN single point with electric field gradients, 2 runs (12 atoms, spin-polarised): 35 s (576 k-points) and 55 s (1,125 k-points) on 16 vCPUs (AMD EPYC).", "r²SCAN single point (12 atoms, 576 k-points, spin-polarised): 34 s on 16 vCPUs (AMD EPYC).", "Together these used 33 vCPU-minutes."]}}